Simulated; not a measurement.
{"formula": "Mg4P6N12S", "space_group": "I-43m", "property": "doping limits", "method": {"name": "r²SCAN supercells of the charged native defects, at one k-point, corrected for their size, and set against HSE06's band edges", "program": "VASP 6.6.1, with our DFT code for the band edges and the permittivity, and pydefect 0.10.1 for the correction", "known_error": "Where two crystals' limits differed by 0.75 eV or more, the one with the lower value had reached the higher measured carrier density in 26 of 26 p-type pairs, mostly against three oxides, and 36 of 47 n-type ones, and in wide gaps the limits can be too hopeful by 0.7 eV or more."}, "notes": ["A limit is the Fermi level at which the first of these native defects costs nothing, and says nothing of whether a dopant dissolves or is shallow.", "The remaining notes are on the crystal's structure and ground state.", "The gap in r²SCAN is typically 20 to 30% too narrow, by our tests."], "values": {"host_band_gap_eV": 6.35, "p_type_limit_above_valence_band_eV": 1.1, "n_type_limit_below_conduction_band_eV": 1.55, "growth_for_these_limits": "the best for each doping"}, "structure": {"cell": {"a": 8.285}, "sites": [["Mg", "8c", 0.1713, 0.1713, 0.1713], ["P", "12d", 0.25, 0.5, 0], ["N", "24g", 0.1428, 0.1428, 0.4173], ["S", "2a", 0, 0, 0]], "relaxed_in": "r²SCAN", "starting_structure": "a measured one from the Crystallography Open Database"}, "ground_state": {"method": "r²SCAN", "program": "our DFT code", "energy_above_hull_meV_per_atom": 0, "magnetic_order": "none"}, "notes_on_the_results": {"notes": ["The limits are from vacancies of Mg, P, N and S; interstitial Mg, P, N and S; the antisites N on Mg, S on N, S on Mg, S on P, Mg on N, Mg on S, P on Mg, N on S, Mg on P and P on S. Net charges are in brackets, with any spin. With its electrons paired, each is taken at its usual charges, or, if it has none, at growing charges of both signs, up to one that is too great for it, and beyond 4 only as far as its ions' full charges lead. Unpaired electrons are tried where one of those states has a level for them. A listed state needn't be the defect's stable one anywhere in the gap, and at a high charge may include carriers that the host traps beside it. The supercell has 92 atoms, and its images lie 11.7 Å apart. There, at one mean-value k-point, away from Γ, VASP relaxed 123 defect structures with PBEsol, and then, with r²SCAN, each defect's best at each charge that it held. A relaxation stops, often at its first step in the second functional, once it is predicted to gain under 4 meV more in the first or 8 meV in the second, and that gain is counted. One that runs out of steps may have up to 50 meV left. The size correction (after Kumagai and Oba) uses a static permittivity of 7.4.", "Aligned by the mean electrostatic potential, HSE06's valence-band top lies 0.66 eV below r²SCAN's, and its conduction-band bottom 0.17 eV above r²SCAN's, whose gap is 5.52 eV with the supercell's settings. The chemical potentials are bounded by the crystal's competing phases, calculated in our DFT code with r²SCAN at 0 K, and by N₂ at 1000 K and 1 bar, with free energies from CODATA and the NIST-JANAF tables. Any lower form of its own formula is ignored.", "p-type limit: 1.10 eV, counted from the valence-band top into the gap. With the Fermi level there, interstitial Mg (2+) costs nothing. This is in the growth that favours p-type doping most, with chemical potentials, counted from the elements at 0 K, of −2.59 eV for Mg, 0.00 eV for P, −1.03 eV for N and −0.76 eV for S, in equilibrium with N₂ gas at 1000 K and 1 bar, elemental P and solid MgS from the Materials Project.", "In that growth, with the Fermi level at the valence-band top, the formation energies, in the order in which the donors would pin it, are −2.19 eV for interstitial Mg (2+), −2.54 eV for P on Mg (3+), −2.16 eV for Mg on N (3+), −0.64 eV for S on N (+), −1.02 eV for P on Mg (2+, spin 1/2), −1.16 eV for the N vacancy (3+), −0.41 eV for the N vacancy (2+, spin 1/2), −0.71 eV for interstitial P (5+), −0.24 eV for the S vacancy (2+), −0.33 eV for interstitial P (4+, spin 1/2), −0.02 eV for the N vacancy (+), 0.03 eV for Mg on S (3+, spin 1/2), 0.61 eV for Mg on S (4+), 0.77 eV for Mg on N (5+), 0.36 eV for Mg on N (2+, spin 1/2), 1.46 eV for Mg on S (2+), 3.21 eV for S on Mg (4+), 2.43 eV for S on Mg (3+, spin 1/2), 2.79 eV for interstitial N (3+), 2.50 eV for interstitial N (2+, spin 1/2), 2.69 eV for S on Mg (2+), 1.73 eV for the S vacancy (+, spin 1/2), 6.64 eV for N on Mg (3+), 2.40 eV for interstitial Mg (+, spin 1/2), 2.49 eV for S on P (+), 5.31 eV for N on Mg (2+, spin 1/2), 2.68 eV for interstitial N (+, spin 1), 3.34 eV for Mg on N (+), 3.57 eV for S on Mg (+, spin 1/2), 5.71 eV for Mg on S (+, spin 1/2) and 6.14 eV for N on Mg (+). Where a defect costs more at a greater charge, by these energies it never takes that charge with the Fermi level in the gap. For a lower form of Mg on S (4+) there is only a rough estimate from PBEsol, by which it would pin the Fermi level later. Interstitial Mg (2+) has 3 N at 2.14 Å, 1 S at 2.37 Å and 1 Mg at 2.58 Å.", "n-type limit: 1.55 eV, counted from the conduction-band bottom into the gap. With the Fermi level there, the Mg vacancy (2−) and P on S (−) cost nothing. This is in the growth that favours n-type doping most, with chemical potentials, counted from the elements at 0 K, of −1.64 eV for Mg, −0.47 eV for P, −1.03 eV for N and −1.71 eV for S, in equilibrium with N₂ gas at 1000 K and 1 bar and solid MgS from the Materials Project.", "In that growth, with the Fermi level at the conduction-band bottom, the formation energies, in the order in which the acceptors would pin it, are −3.10 eV for the Mg vacancy (2−), −1.55 eV for P on S (−), −3.97 eV for Mg on P (3−), −0.64 eV for N on S (−), −3.07 eV for the P vacancy (5−), −1.13 eV for N on Mg (3−), −1.42 eV for S on Mg (4−), −0.94 eV for S on Mg (3−, spin 1/2), −0.88 eV for the P vacancy (4−, spin 1/2), −0.65 eV for interstitial N (3−), −0.42 eV for Mg on P (2−, spin 1/2), −0.28 eV for S on Mg (2−), −0.16 eV for N on S (2−, spin 1/2), −0.10 eV for interstitial S (2−), 0.01 eV for the N vacancy (2−, spin 1/2), 0.12 eV for the N vacancy (−), 0.47 eV for the N vacancy (3−), 0.63 eV for N on Mg (4−, spin 1/2), 0.83 eV for the N vacancy (4−, spin 1/2), 0.72 eV for N on Mg (2−, spin 1/2), 2.14 eV for N on Mg (5−), 1.15 eV for interstitial N (2−, spin 1/2), 2.19 eV for the S vacancy (3−, spin 3/2), 2.11 eV for the S vacancy (2−, spin 1), 5.73 eV for Mg on N (4−, spin 1/2), 1.51 eV for interstitial N (−), 5.08 eV for Mg on N (3−), 1.77 eV for interstitial S (−, spin 1/2), 8.26 eV for Mg on S (4−), 7.20 eV for Mg on S (3−, spin 1/2), 2.52 eV for the S vacancy (−, spin 1/2), 5.26 eV for Mg on N (2−, spin 1/2), 3.30 eV for S on Mg (−, spin 1/2), 6.85 eV for Mg on S (2−, spin 1), 5.10 eV for N on Mg (−), 6.16 eV for Mg on N (−) and 6.84 eV for Mg on S (−, spin 3/2). Where a defect costs more at a greater charge, by these energies it never takes that charge with the Fermi level in the gap. For the Mg vacancy (−) there is only a rough estimate from PBEsol, by which it would pin the Fermi level later. Around the Mg vacancy (2−), its 3 nearest N (at first 2.07 Å away) move about 0.05 Å outwards, and its nearest S (at first 2.46 Å away) moves about 0.1 Å outwards.", "HSE06 often falls short in a gap this wide. DD-RSH-CAM, a hybrid whose exact exchange follows the crystal's screening in r²SCAN, puts the band edges 7.6 eV apart, by our DFT code and without spin–orbit coupling. With its edges in place of HSE06's, the same defects would give a p-type limit of 1.94 eV and an n-type limit of 1.92 eV. In our tests on four oxides and nitrides, published n-type limits lay within about 0.2 eV of DD-RSH-CAM's, and three p-type ones between the two hybrids'.", "Mg on N (4+) is left out, since it doesn't hold that charge here, and takes electrons from the valence band or from distant atoms. Whether a defect holds a charge was tested only in PBEsol or r²SCAN, so a state that is left out might be held with the Fermi level between r²SCAN's band edge and HSE06's."]}, "run_times": {"this_property": ["Our DFT code, r²SCAN single point (23 atoms, 32 k-points): 11 s on 4 vCPUs (AMD EPYC).", "Our DFT code, HSE06 single point with band energies (23 atoms, 3×3×3 k-mesh, bands at 2 k-points): 33 s on 16 vCPUs (AMD EPYC).", "Our DFT code, r²SCAN single point with band energies (23 atoms, 4×4×4 k-mesh, bands at 4 k-points): 13 s on 4 vCPUs (AMD EPYC).", "Our DFT code, r²SCAN DFPT Γ-point phonons, permittivity and Born charges with their ground state (23 atoms, 32 k-points, further k-points of its own for the field's response): 92 s on 16 vCPUs (Intel Xeon).", "pydefect, finite-size charge corrections, 196 runs: 2 to 4 s each on 4 vCPUs, summing to 7.3 min.", "Our DFT code, r²SCAN DFPT permittivity and Born charges with their ground state (23 atoms, 32 k-points, further k-points of its own for the field's response): 8 s on 16 vCPUs (AMD EPYC).", "Our DFT code, RPA@r²SCAN dielectric matrix at one q-point with its ground state (23 atoms, 2 k-points, 1,186 empty bands, 150 eV screening cutoff): 33 s on 16 vCPUs (AMD EPYC).", "Our DFT code, DD-RSH-CAM single point (23 atoms, 3×3×3 k-mesh): 33 s on 16 vCPUs (AMD EPYC).", "Our DFT code, DD-RSH-CAM's screened stand-in single point with band energies (23 atoms, 3×3×3 k-mesh, bands at 2 k-points): 46 s on 16 vCPUs (AMD EPYC).", "Its runs, timed or not, include those on the perfect crystal, and any on an element, but not those behind its hull of competing phases."]}}